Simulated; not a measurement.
{"formula": "NaUTiO5", "space_group": "C2/c", "property": "band gap", "method": {"name": "HSE06, without phonons or spin–orbit coupling", "program": "dft", "known_error": "We have no test on such magnets, and in our tests on four magnetic dioxides of actinides HSE06 missed the measured gap by 0.3 eV on average."}, "notes": ["Spin–orbit coupling, which is left out, splits a partly filled f shell, and may change this gap markedly.", "Coordinates of k are in the reciprocal axes of the conventional cell.", "The remaining notes are on the crystal's structure and ground state.", "The ground state's moments on uranium are the spins alone, without the orbital moments that spin–orbit coupling brings. The real moments on uranium, and their order, may be quite different, or they may vanish.", "r²SCAN+U can choose the wrong magnetic order, or give one to a crystal that really has none."], "values": {"band_gap_eV": 3.86, "gap_type": "direct", "valence_top_at": "Γ", "conduction_bottom_at": "Γ", "least_direct_gap_eV": 3.86, "band_gap_with_spin_orbit_eV": null, "sizes_of_the_largest_moments_within_atomic_spheres_μB": {"U": 0.88}}, "structure": {"cell": {"a": 7.843, "b": 9.209, "c": 7.997, "beta": 116.92}, "sites": [["Na", "4e", 0, 0.3214, 0.25], ["U", "4a", 0, 0, 0], ["Ti", "4e", 0, 0.6602, 0.25], ["O", "4e", 0, 0.0716, 0.25], ["O", "8f", 0.0466, 0.2262, 0.5877], ["O", "8f", 0.1943, 0.4659, 0.8758]], "relaxed_in": "r²SCAN+U (U = 1 eV on uranium and 1.4 eV on Ti)", "starting_structure": "a calculated one from the Alexandria database"}, "ground_state": {"method": "r²SCAN+U", "program": "dft", "energy_above_hull_meV_per_atom": 37, "band_gap_eV": 2.54, "band_gap_with_spin_orbit_eV": 2.2, "magnetic_order": "antiferromagnetic"}, "notes_on_the_results": {"notes": ["The valence bands are as high at the zone-boundary point k = (0.5, 0.5, 0), to within 0.01 eV.", "HSE06 with spin–orbit coupling isn't set up here for magnets. The change that the coupling makes in r²SCAN+U would leave a gap of 3.52 eV, but what it does to this partly filled shell there needn't hold in HSE06."]}, "run_times": {"this_property": ["HSE06 single point with band energies, 2 runs (16 atoms, 30 k-points, spin-polarised): 3.2 min (bands at 6 k-points) and 4.2 min (bands at 8 k-points) on 16 vCPUs (AMD EPYC).", "PBEsol+U single point, 2 runs (16 atoms, 12 k-points, spin-polarised): 12 to 22 s each on 4 vCPUs (Intel Xeon).", "PBEsol+U search for the lowest filling of the orbitals (16 atoms, 12 k-points, spin-polarised, light settings): 40 s on 4 vCPUs (Intel Xeon).", "Together these used 2.0 vCPU-hours."]}}